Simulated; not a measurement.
{"formula": "Ba2CdAl7", "space_group": "P-4m2", "property": "optical response and colour of a metal", "method": {"name": "r²SCAN", "program": "dft", "known_error": "In our tests on 21 metals, its reflectance near 633 nm missed the measured one by 4 percentage points in the median, but by 19 to 28 in copper, TiN and AuAl₂, and in an earlier test by 38 in VN."}, "notes": ["The spectrum is that of independent particles, without local fields or spin–orbit coupling. The free electrons' damping isn't calculated, but taken as 0.1 eV. The transitions between bands are smeared by 0.1 eV, and their lifetimes, which would smooth peaks and dips, are left out.", "A reflectance is a flat surface's at normal incidence, and the colour is that of its mirror reflection in daylight. They and ε are means over polarisations. The film is free-standing and has that mean ε, and the sunlight is AM1.5G. The sphere is far smaller than the wavelength, and a value for a range is a mean over photon energy.", "The lowest plasmon is taken as the first energy at which ε₁ rises through zero with an ε₂ under 2, or under 5 if that zero is sharp. The strongest peak of energy loss can lie far higher. Over 8 eV ε₁ often grazes zero, so the plasmon can be many eV wide, and another zero could have counted. Its energy hasn't been tested against measurement."], "structure": {"cell": {"a": 4.585, "c": 11.459}, "sites": [["Ba", "2g", 0, 0.5, 0.2539], ["Cd", "1a", 0, 0, 0], ["Al", "1b", 0.5, 0.5, 0], ["Al", "1c", 0.5, 0.5, 0.5], ["Al", "1d", 0, 0, 0.5], ["Al", "2g", 0, 0.5, 0.63], ["Al", "2g", 0, 0.5, 0.8658]], "relaxed_in": "r²SCAN", "starting_structure": "a calculated one from the Alexandria database"}, "values": {"unscreened_plasma_energy_of_free_electrons_eV": 3.57, "least_unscreened_plasma_energy_over_polarisations_eV": 1.61, "polarisation_of_plasmon_and_onset": "across c", "lowest_plasmon_eV": 11.53, "interband_onset_eV": null, "reflectance_percent": {"450 nm": 63, "550 nm": 61, "633 nm": 60, "650 nm": 59}, "permittivity_at_633_nm": {"ε1": 3.6, "ε2": 33}, "interband_ε2": {"0.5 eV": 45, "0.75 eV": 41, "1 eV": 27, "1.25 eV": 19, "1.5 eV": 21, "2 eV": 33, "3 eV": 17, "5 eV": 4.3}, "colour_CIELAB": {"L*": 82, "a*": 0, "b*": -2, "C*": 2}, "sunlight_absorbed_by_an_opaque_piece_percent": 41, "daylight_through_a_10_nm_film_percent": 14, "width_of_hyperbolic_range_eV": 0.0, "absorption_of_a_small_sphere_in_water_um2_per_um3": {"400 to 700 nm": 10, "700 to 1350 nm": 4.9}, "mean_interband_ε2_from_800_to_2500_nm": 30}, "ground_state": {"method": "r²SCAN", "program": "dft", "energy_above_hull_meV_per_atom": 5, "magnetic_order": "none"}, "notes_on_the_results": {"notes": ["The free electrons' plasma energy is 3.57 eV (4.2 across c and 1.6 along c). The plasmon is given for light polarised across c, where the crystal conducts best. That polarisation's ε₁ first rises through zero at 1.25 eV, but with an ε₂ of 16 that is too damped to count as a plasmon. The lowest zero that is sharp, or has little loss, is the plasmon at 11.53 eV.", "Up to 8 eV, the mean ε₂ of the transitions between bands has a local peak of 34 at 1.9 eV. For light polarised across c, the ε₂ of the transitions between bands is already over 1 at 0.3 eV, the lowest energy that is looked at, so no onset is given. A clear window, in which it stays under 1 just above the plasmon, is looked for only where the plasmon lies under 5 eV.", "At 633 nm, depending on the polarisation, it reflects 62% across c and 55% along c, a contrast of 7 points.", "Between 0.5 and 5 eV, a small sphere of it in water absorbs with its most prominent peak at 1.26 eV, where its cross-section for each volume is 6.7 μm² per μm³ and ε is 0.59 + 15i for the polarisation that absorbs most. By 5 eV that cross-section has risen further, to 107. The sphere's plasmon needs ε₁ near −3.5 and a small ε₂.", "From 0.3 eV, the lowest energy that is looked at, to 1.24 eV, ε₁ is negative for one polarisation and positive for another, and that is the widest of several such stretches. But to count as hyperbolic it has to be larger in size than ε₂ in both, and no such range is 0.05 eV wide. Within that stretch it comes nearest at 0.40 eV, where ε is −79 + 79i across c and 38 + 43i along c."]}, "run_times": {"this_property": ["r²SCAN single point with independent-particle optics (10 atoms, 256 k-points, 128-point k-mesh for the optics, 109 bands, k·p interpolation between the k-points): 99 s on 4 vCPUs (Intel Xeon)."]}}